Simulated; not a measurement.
{"formula": "CrS2", "space_group": "P-3m1", "property": "Bader charges", "method": {"name": "r²SCAN+rVV10, with Bader's analysis of the density", "program": "our DFT code", "known_error": "In our tests on over 100 crystals, our DFT code's and VASP's mean charges of an element differed by 0.01 e in the median, and by about 0.3 e at most, in perchlorates, where our DFT code's match a calculation with all the electrons."}, "notes": ["A Bader charge is not an oxidation state: in a salt it's usually smaller, and in an alloy it also counts how the atoms share the space.", "Our own script averages the atoms' charges, and gives any maximum of the density on a bond between two like atoms of a non-metal or metalloid to those atoms.", "Electrons between the atoms, as in an electride, count as an atom's unless the density has a maximum there.", "The remaining notes are on the crystal's structure and ground state.", "Without a U, r²SCAN+rVV10 can turn an insulating sulfide or selenide with moments into a metal, as r²SCAN did GaV₄S₈ in our tests, though most such metals had no gap in HSE06 either.", "r²SCAN+rVV10 can give a metal moments that are too large, or that the real one lacks, and can choose the wrong order."], "structure": {"cell": {"a": 3.35, "c": 5.318}, "sites": [["Cr", "1a", 0, 0, 0], ["S", "2d", "1/3", "2/3", 0.2515]], "relaxed_in": "r²SCAN+rVV10", "starting_structure": "a calculated one from the Materials Project"}, "values": {"mean_charges_e": {"Cr": 1.38, "S": -0.69}, "mean_basin_volumes_Å3": {"Cr": 9.0, "S": 21.3}}, "ground_state": {"method": "r²SCAN+rVV10", "program": "our DFT code", "energy_above_hull_meV_per_atom": 120, "magnetic_order": "ferromagnetic"}, "run_times": {"this_property": ["Our DFT code, r²SCAN+rVV10 single point with Bader charges (3 atoms, 6,400 k-points, spin-polarised): 19 s on 16 vCPUs (AMD EPYC)."]}}